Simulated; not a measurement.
{"formula": "Sr2PdIrO6", "space_group": "C2/m", "property": "refractive index and optical absorption", "method": {"name": "r²SCAN by independent particles, moved to HSE06's gap, without excitons, local fields, phonons or spin–orbit coupling", "program": "dft", "known_error": "We have no test on magnets, and in our tests on 54 other crystals with direct gaps over 1.2 eV, it missed the refractive index measured below the gap by 3% on average."}, "notes": ["Spin–orbit coupling, which is left out, may change the gap and this spectrum.", "The onsets share the error of HSE06's gap. In our one test on a magnet of a 4d or 5d metal HSE06's gap was about 2 eV wider than the measured one, and in 44 magnetic insulators of 3d metals it missed by 0.7 eV on average.", "The remaining notes are on the crystal's structure and ground state.", "With spin–orbit coupling a gap in r²SCAN is usually too narrow, so it needn't be nearer the real one than the gap without.", "The magnetic orders were compared without spin–orbit coupling, which is strong on Ir, and can change which is lowest.", "r²SCAN can choose the wrong magnetic order, or give one to a crystal that really has none."], "caution": "Some of these results are doubtful; see the notes after them.", "structure": {"cell": {"a": 10.557, "b": 5.388, "c": 5.042, "beta": 109.39}, "sites": [["Sr", "4i", 0.2284, 0, 0.7118], ["Pd", "2a", 0, 0, 0], ["Ir", "2d", 0, 0.5, 0.5], ["O", "4i", 0.326, 0, 0.2273], ["O", "8j", 0.0723, 0.2485, 0.3083]], "relaxed_in": "r²SCAN", "starting_structure": "a calculated one from the Alexandria database"}, "values": {"refractive_index_at_long_wavelengths": 2.76, "electronic_permittivity": 7.61, "refractive_index_at_589_nm": 3.38, "refractive_index_at_589_nm_by_polarisation": {"at 9° from c": 2.9, "nearly perpendicular to the bc plane": 2.72, "along b": 4.37}, "birefringence_at_long_wavelengths": 0.423, "birefringence_at_589_nm": 1.656, "abbe_number": null, "onset_of_direct_absorption_at_1_per_μm_eV": 1.79, "onset_above_band_gap_eV": 0.05, "onset_of_direct_absorption_at_10_per_μm_eV": 1.89, "direct_absorption_at_589_nm_per_μm": 23, "efficiency_of_an_ideal_solar_cell_0.5_μm_thick_by_direct_absorption_percent": 26.6}, "ground_state": {"method": "r²SCAN", "program": "dft", "energy_above_hull_meV_per_atom": 29, "magnetic_order": "antiferromagnetic"}, "notes_on_the_results": {"notes": ["Every transition is moved up by 1.17 eV, which makes the least direct gap 1.75 eV, as in HSE06. That is also its band gap, to within 0.02 eV.", "The transition across r²SCAN's least direct gap is weak: its Kane energy 2|p|²/m is 0.04 eV, as a mean over polarisations. No transition at that point up to 3.0 eV higher has a mean Kane energy of 1 eV.", "Some polarisation reaches 1 per μm at 1.76 eV, and at 1.84 eV all of them do, a spread of 0.08 eV. The first polarisation lies along b and the last at 4° from a, 90° apart.", "Up to 9 eV, the mean ε₂, smoothed, has 5 peaks, of which the lowest in energy and the most prominent are 7.6 at 2.2 eV, 7.5 at 2.7 eV, 9.6 at 3.8 eV and 4.1 at 5.9 eV.", "Light of 589 nm lies above the direct gap, so the index there is the real part of a complex one, which we haven't tested and which can change fast with the wavelength. The mean index doesn't rise from 656 nm to 486, where it is 4.02 and 3.06, so it has no Abbe number.", "Sunlight (AM1.5G) offers 21.5 mA/cm² above the band gap of 1.74 eV, of which a film 500 nm thick on a mirror, with no reflection at its front, absorbs 20.2. With only the radiative loss of a perfect absorber with that gap, a film's efficiency would be 26.6%. That is as uncertain as the absorption near the edge.", "The shift exceeds the gap that it corrects, so the strength of the absorption near the edge is uncertain. Where that absorption is strong, the index is uncertain too, even at long wavelengths. In a magnet one shift for all transitions is crude, and those within an ion's own shell, which colour many such crystals, are missing. If p, d or f levels of Ir form a band edge, spin–orbit coupling mixes them, which can brighten a weak or forbidden transition, though not one that parity forbids, and can shrink the spread between polarisations.", "HSE06 can hold up moments and open a false gap in a compound of a 4d or 5d metal that is really a metal, as many ruthenates and molybdates are.", "The remaining notes are on the crystal's structure and ground state.", "Without a U, the gap in r²SCAN of a compound with moments on an open d shell can be several times too narrow."]}, "run_times": {"this_property": ["HSE06 single point with band energies (20 atoms, 24 k-points, bands at 3 k-points, spin-polarised): 56 s on 16 vCPUs (AMD EPYC).", "r²SCAN single point with independent-particle optics, 2 runs (20 atoms, 375 k-points, spin-polarised): 98 s (1 k-point for the optics, 66 empty bands) and 39 min (99 empty bands) on 16 vCPUs (AMD EPYC).", "Together these used 11 vCPU-hours."]}}